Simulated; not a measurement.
{"formula": "Ba2HfIrO6", "space_group": "Fm-3m", "property": "magnetocrystalline anisotropy and orbital moments", "method": {"name": "r²SCAN with spin–orbit coupling, by second variation with a local stand-in for r²SCAN's exchange–correlation kernel in the spins' response", "program": "dft", "known_error": "On 20 ferromagnetic metals in our tests, given their measured structures and orders, it had the measured easy direction for 15 and the anisotropy constant within a factor of two for 10, but another order can reverse its sign."}, "notes": ["These values belong to the calculated collinear order, which may well not be the real one, and another order would have others.", "The finest k-mesh has 343 points, with 84 empty bands and a smearing of 0.1 eV.", "By its cubic symmetry the crystal has no anisotropy of second order.", "The remaining notes are on the crystal's structure and ground state.", "Without a U, r²SCAN can turn an insulating oxide or halide with moments into a metal.", "The magnetic orders were compared without spin–orbit coupling, which is strong on Ir, and can change which is lowest.", "r²SCAN can give a metal moments that are too large, or that the real one lacks, and can choose the wrong order."], "caution": "The crystal's structure or ground state is in some doubt; see the notes after the results.", "values": {"anisotropy_constant_MJ_per_m3": null}, "structure": {"cell": {"a": 8.179}, "sites": [["Ba", "8c", 0.25, 0.25, 0.25], ["Hf", "4a", 0, 0, 0], ["Ir", "4b", 0.5, 0.5, 0.5], ["O", "24e", 0.2533, 0, 0]], "relaxed_in": "r²SCAN", "starting_structure": "a calculated one from the Alexandria database"}, "ground_state": {"method": "r²SCAN", "program": "dft", "energy_above_hull_meV_per_atom": 11, "magnetic_order": "ferromagnetic"}, "notes_on_the_results": {"notes": ["None of the figures below is given as a value, since it is an oxide or a halide that comes out as a metal, which is often false and then spoils the anisotropy.", "Spin–orbit coupling is added to the collinear state by second variation. In r²SCAN the spin moments within atomic spheres are Ir 0.45, O 0.07 μB. The net spin moment gives μ₀M = 0.09 T.", "Orbital moments within atomic spheres, in second variation, with the spins along a, and positive where parallel to the atom's spin: Hf −0.003; Ir 0.224; O 0.012 μB.", "The remaining notes are on the crystal's structure and ground state.", "The Ir ions lie on a symmetry axis and, by a rough count from the net moment, may have their d level partly filled. Uniform strains that split it led to no clearly lower state, but no run started from a Jahn–Teller distortion that alternates from ion to ion. So r²SCAN could have missed a gap that needs such a distortion, or an order of the orbitals or charges.", "Spin–orbit coupling takes the ground state's largest spin moment from 0.45 to 0.25 μB."]}, "run_times": {"this_property": ["r²SCAN single point with force-theorem magnetic anisotropy (10 atoms, 7×7×7 k-mesh, spin-polarised): 33 s on 4 vCPUs (AMD EPYC)."]}}